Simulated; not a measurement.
{"formula": "YbNb(BO3)2", "space_group": "R-3", "property": "Bader charges", "method": {"name": "r²SCAN, with Bader's analysis of the density", "program": "our DFT code", "known_error": "In our tests on over 100 crystals, our DFT code's and VASP's mean charges of an element differed by 0.01 e in the median, and by about 0.3 e at most, in perchlorates, where our DFT code's match a calculation with all the electrons."}, "notes": ["A Bader charge is not an oxidation state: in a salt it's usually smaller, and in an alloy it also counts how the atoms share the space.", "Our own script averages the atoms' charges, and gives any maximum of the density on a bond between two like atoms of a non-metal or metalloid to those atoms.", "Electrons between the atoms, as in an electride, count as an atom's unless the density has a maximum there.", "The values leave out spin–orbit coupling.", "The remaining notes are on the crystal's structure and ground state.", "r²SCAN binds trivalent Yb too weakly, by about 0.6 eV for each Yb atom beyond its usual error, and divalent YbCl₂ by 0.4, in our tests against measurement. It also puts Yb's filled 4f levels too high, which narrows the gap of a compound of divalent Yb or closes it.", "r²SCAN can give a metal moments that are too large, or that the real one lacks, and can choose the wrong order."], "caution": "The crystal's structure or ground state is in some doubt; see the notes after the results.", "values": {"mean_charges_e": {"Yb": 1.94, "Nb": 2.4, "B": 2.41, "O": -1.53}, "mean_basin_volumes_Å3": {"Yb": 13.6, "Nb": 11.2, "B": 1.6, "O": 13.8}}, "structure": {"cell": {"a": 4.884, "c": 16.056}, "sites": [["Yb", "3a", 0, 0, 0], ["Nb", "3b", 0, 0, 0.5], ["B", "6c", 0, 0, 0.2439], ["O", "18f", 0.0252, 0.2938, 0.2451]], "relaxed_in": "r²SCAN", "starting_structure": "a calculated one from the Alexandria database"}, "ground_state": {"method": "r²SCAN", "program": "our DFT code", "energy_above_hull_meV_per_atom": 50, "magnetic_order": "ferrimagnetic", "kind_of_order_is_decided_in_this_method": false}, "notes_on_the_results": {"notes": ["The remaining notes are on the crystal's structure and ground state.", "The magnetic order is undecided, since the lowest states are too close to rank with confidence.", "A distortion to a lower symmetry strains the crystal by up to 1.2% and shifts atoms by up to 0.01 Å, which is averaged out in the structure that is given.", "With an open 4f shell on Yb, the crystal may really have a gap: in our tests r²SCAN left none in NaYbS₂, to which HSE06 gave 2.2 eV."]}, "run_times": {"this_property": ["Our DFT code, r²SCAN single point with Bader charges (10 atoms, 800 k-points, spin-polarised): 3.7 min on 16 vCPUs (Intel Xeon)."]}}